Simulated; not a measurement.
{"formula": "Lu2Te4O11", "space_group": "C2/c", "property": "refractive index and optical absorption", "method": {"name": "r²SCAN by independent particles, moved to HSE06's gap, without excitons, local fields, phonons or spin–orbit coupling", "program": "dft", "known_error": "In our tests on 54 crystals with direct gaps over 1.2 eV, it missed the refractive index measured below the gap by 3% on average, while Abbe numbers were about a quarter too high, and absorption near the edge was often only half the measured."}, "notes": ["Local fields, which are strong in a molecule or a molecular ion, would lower the index most along its bonds, and can halve the birefringence. If p, d or f levels of Te form a band edge, spin–orbit coupling mixes them, which can brighten a weak or forbidden transition, though not one that parity forbids.", "r²SCAN puts lutetium's filled 4f level too high, so it may form the valence top here or mix into it, where a real crystal's doesn't.", "Coordinates of k are in the reciprocal axes of the conventional cell.", "The remaining notes are on the crystal's structure and ground state.", "The gap in r²SCAN is typically 20 to 30% too narrow, by our tests."], "values": {"refractive_index_at_long_wavelengths": 2.11, "electronic_permittivity": 4.45, "refractive_index_at_589_nm": 2.17, "refractive_index_at_589_nm_by_polarisation": {"at 46° from c": 2.03, "along b": 2.18, "at 30° from a": 2.29}, "birefringence_at_long_wavelengths": 0.236, "birefringence_at_589_nm": 0.262, "abbe_number": 27, "onset_of_direct_absorption_at_1_per_μm_eV": 4.7, "onset_above_band_gap_eV": 0.08, "onset_of_direct_absorption_at_10_per_μm_eV": 4.82, "direct_absorption_at_589_nm_per_μm": 0, "efficiency_of_an_ideal_solar_cell_0.5_μm_thick_by_direct_absorption_percent": 0.0}, "structure": {"cell": {"a": 12.286, "b": 5.072, "c": 16.015, "beta": 105.7}, "sites": [["Lu", "8f", 0.119, 0.2495, 0.0362], ["Te", "8f", 0.1219, 0.219, 0.6974], ["Te", "8f", 0.1275, 0.219, 0.375], ["O", "4e", 0, 0.6515, 0.25], ["O", "8f", 0.0237, 0.0765, 0.5938], ["O", "8f", 0.0698, 0.3953, 0.4563], ["O", "8f", 0.1467, 0.4417, 0.1653], ["O", "8f", 0.2077, 0.0478, 0.9477], ["O", "8f", 0.2462, 0.0619, 0.6256]], "relaxed_in": "r²SCAN", "starting_structure": "a measured one from the Crystallography Open Database"}, "ground_state": {"method": "r²SCAN", "program": "dft", "energy_above_hull_meV_per_atom": 0, "magnetic_order": "none"}, "notes_on_the_results": {"notes": ["Every transition is moved up by 0.81 eV, which makes the least direct gap 4.69 eV, as in HSE06. The band gap in HSE06 is 4.61 eV, and without phonons nothing is absorbed between the two.", "The transition across r²SCAN's least direct gap, at a point near k = (1, 0.4, 0), is weak: its Kane energy 2|p|²/m is 0.26 eV, as a mean over polarisations. The first transition at that point whose mean Kane energy is 1 eV or more lies 0.68 eV higher.", "The polarisations' onsets lie close together: their spread, from where one reaches 1 per μm to where all do, is 0.05 eV.", "Up to 12 eV, the mean ε₂, smoothed by 0.1 eV, has a peak of 5.7 at 7.3 eV.", "The onsets share the error of HSE06's gap. In our tests on crystals other than halides to which it gave 4 to 6 eV, HSE06 missed 14 measured band gaps by 0.4 eV on average, nearly always too narrow, and 28 edges of absorption by as much, either way."]}, "run_times": {"this_property": ["HSE06 single point with band energies (34 atoms, 15 k-points, bands at 11 k-points): 88 s on 16 vCPUs (Intel Xeon).", "r²SCAN single point with independent-particle optics (34 atoms, 36 k-points, 18-point k-mesh for the optics, 303 bands, k·p interpolation between the k-points): 63 s on 16 vCPUs (AMD EPYC).", "r²SCAN single point with independent-particle optics (34 atoms, 36 k-points, 1 k-point for the optics, 79 empty bands): 25 s on 16 vCPUs (AMD EPYC).", "Together these used 47 vCPU-minutes."]}}